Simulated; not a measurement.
{"formula": "Th2AlH4", "space_group": "I4/mcm", "property": "surface energy and work function", "of": {"face": "(1 0 1)", "termination": "H, with Th at 0.71 Å beneath it as cut"}, "method": {"name": "r²SCAN on a slab", "program": "dft", "known_error": "In our r²SCAN tests, work functions were 0.2 eV too low on average and up to 0.7 (37 faces of 16 crystals), and five elements' mean surface energies within 21% of measurement; compounds' are untested."}, "notes": ["The surface stress is rough: in our test on one face of a metal, it went from 0.8 to 1.9 N/m with the mesh and the thickness.", "The slab is bare and stoichiometric. A learned potential (PET-OMat) chose its cut and starting positions, from which r²SCAN relaxed it, with its middle held. A reconstruction may have been missed, and no other thickness was tried.", "The values leave out spin–orbit coupling."], "caution": "Some of these results are doubtful; see the notes after them.", "values": {"surface_energy_J_per_m2": 1.15, "work_function_eV": 3.27, "tensile_surface_stress_averaged_over_directions_N_per_m": 0.5, "outer_atoms_move_out_from_slab_middle_A": {"H": 0.11}}, "structure": {"cell": {"a": 7.645, "c": 6.501}, "sites": [["Th", "8h", 0.1646, 0.6646, 0], ["Al", "4a", 0, 0, 0.25], ["H", "16l", 0.1292, 0.6292, 0.35]], "relaxed_in": "r²SCAN", "starting_structure": "a calculated one from the Materials Project", "slab": {"atoms": 42, "thickness_A": 14.9, "surface_cell": {"a": 6.31, "b": 6.31, "gamma": 105.4}}}, "ground_state": {"method": "r²SCAN", "program": "dft", "energy_above_hull_meV_per_atom": 43, "magnetic_order": "none"}, "notes_on_the_results": {"notes": ["Relaxing moves H atoms by up to 1.7 Å, so the values are of a face that has rearranged, and may no longer end as it was cut.", "The cut breaks 20.9 Th–H (2.31 to 2.46 Å), 10.4 Th–Al (3.29 Å), 7.8 Th–Th (3.56 to 3.74 Å) and 2.6 Al–Al (3.25 Å) bonds per nm², besides 10.4 Al–H (3.07 Å) and 5.2 H–H (1.95 Å) contacts, for the two new faces together.", "Another cut of this face gives 1.14 J/m², as the mean of its two sides.", "Another cut of this face gives 1.17 J/m², as the mean of its two sides."]}, "run_times": {"this_property": ["The learned potential PET-OMat, first guess at the structure, which DFT may not use (14 atoms): 7 s on 4 vCPUs (Intel Xeon).", "The learned potential PET-OMat, screening and relaxations of candidate slabs, 3 runs (at most 112 atoms): from 2.1 min (1 face) to 5.7 min (13 faces) on 16 vCPUs, summing to 10 min.", "r²SCAN relaxation in a fixed cell, 6 runs (cell with vacuum): from 47 s (28 atoms, 36 k-points, 6 steps) to 3.9 min (84 atoms, 18 k-points, 14 steps) on 16 vCPUs, summing to 11 min.", "r²SCAN single point, 11 runs: from 13 s (14 atoms, 972 k-points) to 2.7 min (56 atoms, 45 k-points, cell with vacuum) on 16 vCPUs, summing to 13 min.", "Together these used 9.1 vCPU-hours.", "These runs were for 6 cuts of its faces together."]}}